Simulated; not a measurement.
{"formula": "Gd2H4S", "space_group": "R-3m", "property": "effective masses", "method": {"name": "r²SCAN without spin–orbit coupling or phonons, as the bare bands' conductivity masses, averaged over each edge's carriers at 300 K", "program": "The DFT code and BoltzTraP2 26.3.1", "known_error": "We have no test on magnets, whose masses depend strongly on the functional."}, "notes": ["A carrier's mass is the harmonic mean over directions.", "The distance to the next band is the least at one k-point, among the states within 0.1 eV of the edge.", "Spin–orbit coupling on its heavy atoms can change the masses markedly.", "The moments are held in their order, which a real crystal may have lost at 300 K. Another order, even of nearly the same energy, can halve or double a heavy mass.", "Coordinates of k are in the reciprocal axes of the conventional cell.", "The remaining notes are on the crystal's structure and ground state.", "The gap in r²SCAN is typically 20 to 30% too narrow, by our tests.", "r²SCAN can choose the wrong magnetic order, or give one to a crystal that really has none."], "caution": "The crystal's structure or ground state is in some doubt; see the notes after the results.", "structure": {"cell": {"a": 3.77, "c": 21.076}, "sites": [["Gd", "6c", 0, 0, 0.2442], ["H", "6c", 0, 0, 0.1371], ["H", "6c", 0, 0, 0.4324], ["S", "3a", 0, 0, 0]], "relaxed_in": "r²SCAN", "starting_structure": "a calculated one, made by putting other elements into a structure from the Materials Project or the Crystallography Open Database and relaxing it with the learned potential PET-OMat"}, "values": {"electron_mass_mₑ": 1.2, "electron_masses_by_direction_mₑ": {"in the ab plane": 1.9, "along c": 0.66}, "electron_density_of_states_mass_mₑ": 3.7, "effective_density_of_conduction_states_at_300_K_per_cm3": 1.8e+20, "conduction_bottom_at": "near k = (0.12, 0.12, 0)", "distance_to_the_next_conduction_band_of_its_spin_eV": 0.18, "hole_mass_mₑ": 0.28, "hole_masses_by_direction_mₑ": {"in the ab plane": 0.19, "along c": 10}, "hole_density_of_states_mass_mₑ": 0.59, "effective_density_of_valence_states_at_300_K_per_cm3": 1.1e+19, "valence_top_at": "Γ", "distance_to_the_next_valence_band_of_its_spin_eV": 1.42}, "ground_state": {"method": "r²SCAN", "program": "dft", "energy_above_hull_meV_per_atom": 0, "magnetic_order": "antiferromagnetic"}, "notes_on_the_results": {"notes": ["The remaining notes are on the crystal's structure and ground state.", "In rougher runs, whose k-points may differ, another magnetic order lies only 2.3 meV per Gd above the one that is given, and has a gap in r²SCAN that is about 0.5 eV narrower."]}, "run_times": {"this_property": ["r²SCAN single point with band energies, 3 runs (7 atoms, 500 k-points, spin-polarised): from 19 s (bands at 1 k-point) to 33 s (bands at 59 k-points) on 4 vCPUs (Intel Xeon), summing to 82 s.", "r²SCAN single point with band energies, 4 runs (7 atoms, 500 k-points, spin-polarised): from 7 s to 21 s (both of those: bands at 320 k-points) on 16 vCPUs, summing to 61 s.", "BoltzTraP2, band interpolation and Boltzmann transport (7 atoms, 8 bands, 647 irreducible k-points): 51 s on 4 vCPUs (AMD EPYC).", "Together these used 25 vCPU-minutes."]}}